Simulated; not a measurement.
{"formula": "TaMn2", "space_group": "P6_3/mmc", "property": "surface energy and work function", "of": {"face": "(0 0 0 1)", "terminations": ["Ta, with Mn at 0.54 Å beneath it as cut", "3 Mn, with Ta at 1.45 Å beneath it as cut"]}, "method": {"name": "r²SCAN on a slab", "program": "dft", "known_error": "In our r²SCAN tests on four faces of Fe and Ni, work functions were 0.25 to 1.0 eV too low, and Fe's mean surface energy matched measurement; other magnets' are untested."}, "notes": ["The slab was started in the crystal's magnetic order, and no other was tried at the face.", "The surface stress is rough: in our test on one face of a metal, it went from 0.8 to 1.9 N/m with the mesh and the thickness.", "The moments are sizes, for each element's outermost atoms, however deep those lie. Each is within a sphere whose radius is about 0.4 of its atom's shortest bond, so a change in that bond at the face changes the value by that alone.", "The cut breaks 42.1 Ta–Mn (2.85 to 2.92 Å), 14.0 Mn–Mn (2.48 Å) and 4.7 Ta–Ta (2.90 Å) bonds per nm², for the two new faces together.", "The slab's two sides differ, so its energy and stress are their means, and any pair of numbers is in the order of the terminations.", "The slab is bare and stoichiometric. A learned potential (PET-OMat) chose its cut and starting positions, from which r²SCAN relaxed it, with its middle held. A reconstruction may have been missed, and no other thickness was tried.", "The values leave out spin–orbit coupling.", "The remaining notes are on the crystal's structure and ground state.", "A non-collinear magnetic order, of which none was calculated, may be lower.", "r²SCAN can give a metal moments that are too large, or that the real one lacks, and can choose the wrong order."], "caution": "The crystal's structure or ground state is in some doubt; see the notes after the results.", "values": {"mean_surface_energy_J_per_m2": 2.84, "work_function_eV": [4.43, 4.26], "mean_tensile_surface_stress_averaged_over_directions_N_per_m": 1.3, "outer_atoms_move_out_from_slab_middle_A": [{"Ta": -0.32}, {"Mn": -0.02}], "moment_within_spheres_of_topmost_atoms_μB": [{"Mn": 3.76}, {"Mn": 3.28}], "their_moment_within_spheres_in_the_crystal_μB": [{"Mn": 2.65}, {"Mn": 2.75}]}, "structure": {"cell": {"a": 4.972, "c": 7.988}, "sites": [["Ta", "4f", "1/3", "2/3", 0.0683], ["Mn", "2a", 0, 0, 0], ["Mn", "6h", 0.8284, 0.6568, 0.25]], "relaxed_in": "r²SCAN", "starting_structure": "a calculated one from the Materials Project", "slab": {"atoms": 48, "thickness_A": 16.0, "surface_cell": {"a": 5.03, "b": 8.51, "gamma": 90.0}}}, "ground_state": {"method": "r²SCAN", "program": "dft", "energy_above_hull_meV_per_atom": 0, "magnetic_order": "antiferromagnetic"}, "notes_on_the_results": {"notes": ["The remaining notes are on the crystal's structure and ground state.", "In its magnetic order, a distortion strains the crystal by up to 1.1% and shifts atoms by up to 0.06 Å, which is averaged out in the structure that is given."]}, "run_times": {"this_property": ["The learned potential PET-OMat, first guess at the structure, which DFT may not use (24 atoms): 12 s on 4 vCPUs (AMD EPYC).", "The learned potential PET-OMat, screening and relaxations of candidate slabs, 4 runs (at most 96 atoms): from 53 s (1 face) to 3.3 min (7 faces) on 16 vCPUs (Intel Xeon), summing to 6.8 min.", "r²SCAN relaxation in a fixed cell, 5 runs (spin-polarised, cell with vacuum): from 3.3 min (48 atoms, 40 k-points, 6 steps) to 12 min (72 atoms, 16 k-points, 7 steps) on 16 vCPUs (Intel Xeon), summing to 40 min.", "r²SCAN single point, 9 runs (spin-polarised): from 50 s (24 atoms, 616 k-points) to 12 min (72 atoms, 36 k-points, cell with vacuum) on 16 vCPUs (Intel Xeon), summing to 35 min.", "Together these used 22 vCPU-hours.", "These runs were for 5 cuts of its faces together."]}}